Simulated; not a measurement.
{"series": "Capture at the (0/-1) level of Zr on a cation's site, in several hosts", "what_changes": "the host", "about": "These values are gathered from the members' own records, and the series may have further members that aren't given here. A pair of members is compared in the methods that have both. The methods disagree on it if two put it in opposite orders, each by more than any stated margin, and it's otherwise too close to tell if one is within that margin. Signs are counted likewise. A percentage is null where the mean size is within the margin. Agreement between methods doesn't show that they're right.", "quantities": [{"quantity": "the level above the valence band, in eV", "methods_and_checks": ["DFT, in supercells of 120 to 224 sites, with the screened hybrid HSE06, r²SCAN with 1/ε∞ of exact exchange (DD-r²SCAN), the middle-range hybrid HISS and plain r²SCAN. Each has its own band edges and its own curves, along the line between the two charges' minima. A small v is a vacancy. HSE06's levels passed their lab check, missing 55 measured ones, mostly in Si, Ge and GaN, by 0.13 eV on average (10% of the gap), while HISS's and r²SCAN's failed it. HSE06's differences within a host missed by 0.14 eV, nearly their own mean size, its only three in oxides were about 0.4 eV too shallow, and no gate oxide or silicon nitride was checked."], "members": [{"member": "Zr_Ga in zinc-blende GaP", "HSE06": 1.97, "DD-r²SCAN": 1.95, "HISS": 2.25, "r²SCAN": 1.62}, {"member": "Zr_La in hexagonal La₂O₃", "HSE06": 4.76, "DD-r²SCAN": 5.34, "HISS": 5.45, "r²SCAN": 4.03}, {"member": "Zr_Al in wurtzite AlN", "HSE06": 5.23, "DD-r²SCAN": 5.79, "HISS": 5.82, "r²SCAN": 4.65}, {"member": "Zr_Sc in bixbyite Sc₂O₃", "note": "It lies on site 2 of Sc's 2 kinds (6 O at a mean 2.12 Å in the crystal). 0 is never the stable charge.", "HSE06": 5.19, "DD-r²SCAN": 5.83, "HISS": 5.96, "r²SCAN": 4.38}, {"member": "Zr_Hf in monoclinic HfO₂", "note": "It's outside the gap in r²SCAN.", "HSE06": 5.6, "DD-r²SCAN": 6.09, "HISS": 6.31, "r²SCAN": 4.71}, {"member": "Zr_Si in β-Si₃N₄", "HSE06": 4.47, "DD-r²SCAN": 5.03, "HISS": 5.02, "r²SCAN": 3.84}, {"member": "Zr_Hf in polar orthorhombic HfO₂", "note": "Its own record has further notes.", "HSE06": 5.68, "DD-r²SCAN": 6.11, "HISS": 6.37, "r²SCAN": 4.81}, {"member": "Zr_Si in α-quartz SiO₂", "note": "Its own record has further notes. The search for starts, in HSE06 or r²SCAN, met a state well under its own lowest Zr_Si(-1), at this charge or another, in which the host had rearranged further or another defect had formed. That state wasn't taken as a start.", "HSE06": 7.51, "DD-r²SCAN": 9.2, "HISS": 8.24, "r²SCAN": 6.54}, {"member": "Zr_Al in α-Al₂O₃", "HSE06": 7.37, "DD-r²SCAN": 8.42, "HISS": 8.08, "r²SCAN": 6.55}], "agreement": {"margin": 0.03, "all methods": {"on_each_member's_sign": {"agree": 9, "disagree": 0}, "on_each_pair's_order": {"agree": 33, "disagree": 1, "too_close_to_tell": 2}}, "DD-r²SCAN against HSE06": {"on_each_member's_sign": {"agree": 9, "disagree": 0}, "on_each_pair's_order": {"agree": 34, "disagree": 1, "too_close_to_tell": 1}, "mean_difference": 0.664, "mean_absolute_difference_as_percent_of_the_mean_size": 12.6, "mean_absolute_difference_in_changes_between_members_as_percent_of_their_mean_size": 27.2}, "HISS against HSE06": {"on_each_member's_sign": {"agree": 9, "disagree": 0}, "on_each_pair's_order": {"agree": 35, "disagree": 1}, "mean_difference": 0.636, "mean_absolute_difference_as_percent_of_the_mean_size": 12.0, "mean_absolute_difference_in_changes_between_members_as_percent_of_their_mean_size": 8.3}, "r²SCAN against HSE06": {"on_each_member's_sign": {"agree": 9, "disagree": 0}, "on_each_pair's_order": {"agree": 35, "disagree": 0, "too_close_to_tell": 1}, "mean_difference": -0.739, "mean_absolute_difference_as_percent_of_the_mean_size": 13.9, "mean_absolute_difference_in_changes_between_members_as_percent_of_their_mean_size": 12.0}}}, {"quantity": "the mean of the two charges' relaxation energies, in eV", "methods_and_checks": ["DFT, in supercells of 120 to 224 sites, with the screened hybrid HSE06, r²SCAN with 1/ε∞ of exact exchange (DD-r²SCAN), the middle-range hybrid HISS and plain r²SCAN. Each has its own band edges and its own curves, along the line between the two charges' minima. A small v is a vacancy. These missed their lab check: 20 in HSE06, mostly in GaN, were too large by 0.17 eV on average (53% of their mean), as an offset and not a factor, though changes within a host were good to 28%."], "members": [{"member": "Zr_Ga in zinc-blende GaP", "HSE06": 0.07, "DD-r²SCAN": 0.07, "HISS": 0.08, "r²SCAN": 0.07}, {"member": "Zr_La in hexagonal La₂O₃", "note": "r²SCAN's rests on an extended curve.", "HSE06": 0.78, "DD-r²SCAN": 0.81, "HISS": 0.83, "r²SCAN": 0.63}, {"member": "Zr_Al in wurtzite AlN", "HSE06": 0.7, "DD-r²SCAN": 0.77, "HISS": 0.76, "r²SCAN": 0.71}, {"member": "Zr_Sc in bixbyite Sc₂O₃", "note": "It lies on site 2 of Sc's 2 kinds (6 O at a mean 2.12 Å in the crystal). 0 is never the stable charge. r²SCAN's rests on an extended curve.", "HSE06": 0.99, "DD-r²SCAN": 1.03, "HISS": 1.07, "r²SCAN": 0.83}, {"member": "Zr_Hf in monoclinic HfO₂", "note": "HSE06's, DD-r²SCAN's, HISS's and r²SCAN's rest on an extended curve.", "HSE06": 0.8, "DD-r²SCAN": 0.83, "HISS": 0.88}, {"member": "Zr_Si in β-Si₃N₄", "HSE06": 0.83, "DD-r²SCAN": 0.89, "HISS": 0.87, "r²SCAN": 0.85}, {"member": "Zr_Hf in polar orthorhombic HfO₂", "note": "Its own record has further notes. HSE06's, DD-r²SCAN's, HISS's and r²SCAN's rest on an extended curve.", "HSE06": 0.87, "DD-r²SCAN": 0.92, "HISS": 0.95, "r²SCAN": 0.77}, {"member": "Zr_Si in α-quartz SiO₂", "note": "Its own record has further notes. HSE06's, DD-r²SCAN's, HISS's and r²SCAN's rest on an extended curve.", "HSE06": 1.61, "DD-r²SCAN": 1.81, "HISS": 1.72}, {"member": "Zr_Al in α-Al₂O₃", "note": "r²SCAN's rests on an extended curve.", "HSE06": 1.13, "DD-r²SCAN": 1.2, "HISS": 1.18, "r²SCAN": 1.12}]}, {"quantity": "the classical barrier to capturing an electron, in eV, where the level is in the gap and the curves give one under 2.5", "methods_and_checks": ["DFT, in supercells of 120 to 224 sites, with the screened hybrid HSE06, r²SCAN with 1/ε∞ of exact exchange (DD-r²SCAN), the middle-range hybrid HISS and plain r²SCAN. Each has its own band edges and its own curves, along the line between the two charges' minima. A small v is a vacancy. These missed their lab check: half of 16 in HSE06 were 0.12 to 2.3 eV where the measured activation energy is under 0.09, so a high one doesn't show that the real capture is slow."], "members": [{"member": "Zr_Ga in zinc-blende GaP"}, {"member": "Zr_La in hexagonal La₂O₃", "HSE06": 0.02, "DD-r²SCAN": 0.0, "HISS": 0.04, "r²SCAN": 0.07}, {"member": "Zr_Al in wurtzite AlN", "HSE06": 0.04, "DD-r²SCAN": 0.01, "HISS": 0.0, "r²SCAN": 0.07}, {"member": "Zr_Sc in bixbyite Sc₂O₃", "note": "It lies on site 2 of Sc's 2 kinds (6 O at a mean 2.12 Å in the crystal). 0 is never the stable charge.", "HSE06": 0.05, "DD-r²SCAN": 0.0, "HISS": 0.03}, {"member": "Zr_Hf in monoclinic HfO₂", "note": "HSE06's and DD-r²SCAN's rest on an extended curve.", "DD-r²SCAN": 0.02}, {"member": "Zr_Si in β-Si₃N₄", "r²SCAN": 0.06}, {"member": "Zr_Hf in polar orthorhombic HfO₂", "note": "Its own record has further notes. HSE06's, DD-r²SCAN's, HISS's and r²SCAN's rest on an extended curve.", "HSE06": 0.05, "DD-r²SCAN": 0.0, "HISS": 0.03}, {"member": "Zr_Si in α-quartz SiO₂", "note": "Its own record has further notes. DD-r²SCAN's and r²SCAN's rest on an extended curve.", "DD-r²SCAN": 0.04}, {"member": "Zr_Al in α-Al₂O₃", "HSE06": 0.03, "DD-r²SCAN": 0.06, "HISS": 0.01, "r²SCAN": 0.06}]}]}